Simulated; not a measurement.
{"material": "β-In₀.₅Ga₁.₅O₃/β-Al₀.₂₅In₀.₅Ga₁.₂₅O₃ on β-Al₀.₂₅In₀.₅Ga₁.₂₅O₃(−201)", "family": "junctions of β-Ga₂O₃'s alloys", "design": {"substrate": "beta-Al0.25In0.5Ga1.25O3", "face": "-201", "first": "beta-In0.5Ga1.5O3", "second": "beta-Al0.25In0.5Ga1.25O3"}, "junction": "β-In₀.₅Ga₁.₅O₃/β-Al₀.₂₅In₀.₅Ga₁.₂₅O₃ on β-Al₀.₂₅In₀.₅Ga₁.₂₅O₃(−201)", "structure": "β-gallia", "substrate": "β-Al₀.₂₅In₀.₅Ga₁.₂₅O₃", "face": "(−201)", "method": {"program": "dft", "version": "0.2.0 for most permittivities and relaxations of superlattices", "settings": "PAW at 520 eV. Each layer is relaxed in r²SCAN as a strained bulk crystal. Its band edges are those of a dielectric-dependent hybrid, which is PBE0 with its share of exact exchange set once to the inverse of the layer's electronic permittivity in r²SCAN. r²SCAN adds the shifts from a finer k-mesh and from spin–orbit coupling. The potentials at the atoms of an r²SCAN superlattice line up the two layers, whose middles are held while the interfaces relax, and the barriers are the mean of its two interfaces'."}, "check_against_measurements": {"summary": "The barrier for electrons was compared with 10 measured junctions of β-(Al,Ga)₂O₃ on β-Ga₂O₃ (Bhuiyan et al., 2020, 2021 and 2023; Wakabayashi et al., 2018), each a valence offset from photoemission plus measured gaps, with up to 52% Al, which was rounded to eighths. Its mean error was 0.07 eV in a value and 0.12 eV in a change between two junctions, but nine of the ten come from one laboratory and are uncertain by 0.15 to 0.2 eV, and four are on (100), which isn't offered here since its calculated value depends by up to 0.2 eV on where the alloy's cell is cut. The barrier for holes, on which the type of alignment rests, failed its check, and the face's effect, alloys with In or more Al, other substrates and the gaps are unchecked.", "properties": {"barrier for electrons": {"bar": "met", "least_change_taken_as_resolved": "0.2 eV"}}, "failed": {"barrier for holes": "an error in a change of 0.133 eV, against a bar of 0.06 and 0.125 for predicting no change"}}, "warnings": "An alloy is one small ordered cell, the interfaces are undoped, and the atoms don't vibrate. Whether a layer could be grown, or would relax its strain, separate or take another structure, is untested.", "definitions": "The barrier for electrons is the second layer's conduction edge less the first's, and that for holes is the first's valence edge less the second's. Of the four methods, the last is the result, and the only one that the check against measurements speaks of. The substrate only sets the lattice in the plane. Strain is positive under tension, against a lattice that in an alloy is interpolated linearly between calculated ones.", "barriers_from_the_first_layer_into_the_second_eV": {"r²SCAN": {"electrons": 0.134, "holes": -0.097}, "HSE06": {"electrons": 0.116, "holes": -0.103}, "dielectric-dependent hybrid": {"electrons": 0.142, "holes": -0.056}, "that hybrid with spin–orbit coupling": {"electrons": 0.142, "holes": -0.056}}, "calculated_alignment": "between straddling and staggered, as one barrier is under 0.1 eV", "layers": [{"material": "β-In₀.₅Ga₁.₅O₃", "is_an_ordered_model_of_an_alloy": true, "strains_along_the_cell_vectors_in_the_plane_percent": [-0.46, -0.51], "principal_strains_in_the_plane_percent": [-0.51, -0.46], "strain_along_the_growth_percent": 0.58, "mean_bonds_A": {"In–O": 2.146, "Ga–O": 2.024, "Ga–O in tetrahedra": 1.849}, "electronic_permittivity_r2scan": 3.84, "share_of_exact_exchange": 0.26, "orbitals_of_the_edges_r2scan": {"valence": {"O 2p": 0.985, "Ga 3d": 0.011}, "conduction": {"O 2s": 0.297, "O 2p": 0.023, "In 5s": 0.194, "Ga 4s": 0.471, "Ga 4p": 0.011}}, "gap_eV": {"r²SCAN": 2.531, "HSE06": 3.645, "dielectric-dependent hybrid": 4.461, "that hybrid with spin–orbit coupling": 4.463}, "structure_before_relaxing_A": {"symbols": ["O", "O", "O", "O", "O", "O", "O", "O", "O", "O", "O", "O", "In", "Ga", "In", "Ga", "Ga", "Ga", "Ga", "Ga"], "cell": [[15.187499, 0.0, 0.0], [0.0, 3.117, 0.0], [3.508158, 0.0, 4.782552]], "positions": [[3.388707, 0.0, 1.037814], [10.982457, 1.5585, 1.037814], [13.453356, 0.0, 1.052162], [5.859607, 1.5585, 1.052162], [8.462661, 0.0, 1.267376], [16.05641, 1.5585, 1.267376], [10.232995, 0.0, 3.515176], [2.639246, 1.5585, 3.515176], [5.2423, 0.0, 3.730391], [12.83605, 1.5585, 3.730391], [15.306949, 0.0, 3.744738], [7.7132, 1.5585, 3.744738], [5.184798, 0.0, 0.028695], [12.778548, 1.5585, 0.028695], [13.510858, 0.0, 4.753857], [5.917109, 1.5585, 4.753857], [15.171264, 0.0, 1.841283], [7.577515, 1.5585, 1.841283], [3.524392, 0.0, 2.94127], [11.118141, 1.5585, 2.94127]]}, "structure_after_relaxing_A": {"symbols": ["O", "O", "O", "O", "O", "O", "O", "O", "O", "O", "O", "O", "In", "Ga", "In", "Ga", "Ga", "Ga", "Ga", "Ga"], "cell": [[15.187499, 0.0, 0.0], [0.0, 3.117, 0.0], [3.505199, 0.0, 4.796066]], "positions": [[3.239213, -0.0, 1.085985], [11.157536, 1.5585, 1.049618], [13.566702, -0.0, 0.983458], [5.858228, 1.5585, 1.175547], [8.366269, 0.0, 1.361585], [16.016228, 1.5585, 1.279826], [10.326428, -0.0, 3.434481], [2.67647, 1.5585, 3.51624], [5.125995, 0.0, 3.812609], [12.834469, 1.5585, 3.62052], [15.453485, 0.0, 3.710081], [7.535161, 1.5585, 3.746448], [5.139289, -0.0, -0.009185], [12.913498, 1.5585, -0.011888], [13.553408, 0.0, 4.805252], [5.7792, 1.5585, 4.807955], [15.208185, 0.0, 1.846808], [7.515851, 1.5585, 1.892641], [3.484513, -0.0, 2.949258], [11.176846, 1.5585, 2.903425]]}}, {"material": "β-Al₀.₂₅In₀.₅Ga₁.₂₅O₃", "is_an_ordered_model_of_an_alloy": true, "strains_along_the_cell_vectors_in_the_plane_percent": [0.0, 0.0], "principal_strains_in_the_plane_percent": [0.0, 0.0], "strain_along_the_growth_percent": 0.11, "mean_bonds_A": {"In–O": 2.147, "Al–O": 1.976, "Ga–O": 2.026, "Ga–O in tetrahedra": 1.85}, "electronic_permittivity_r2scan": 3.74, "share_of_exact_exchange": 0.267, "orbitals_of_the_edges_r2scan": {"valence": {"O 2p": 0.984, "Ga 3d": 0.01}, "conduction": {"O 2s": 0.289, "O 2p": 0.052, "In 5s": 0.213, "In 5p": 0.006, "Al 3s": 0.041, "Ga 4s": 0.388, "Ga 4p": 0.01}}, "gap_eV": {"r²SCAN": 2.568, "HSE06": 3.659, "dielectric-dependent hybrid": 4.547, "that hybrid with spin–orbit coupling": 4.548}, "structure_before_relaxing_A": {"symbols": ["O", "O", "O", "O", "O", "O", "O", "O", "O", "O", "O", "O", "In", "Al", "In", "Ga", "Ga", "Ga", "Ga", "Ga"], "cell": [[15.187499, 0.0, 0.0], [0.0, 3.117, 0.0], [3.483534, 0.0, 4.749431]], "positions": [[3.383364, 0.0, 1.030626], [10.977113, 1.5585, 1.030626], [13.447939, 0.0, 1.044875], [5.854189, 1.5585, 1.044875], [8.456136, 0.0, 1.258599], [16.049885, 1.5585, 1.258599], [10.214897, 0.0, 3.490831], [2.621147, 1.5585, 3.490831], [5.223094, 0.0, 3.704556], [12.816843, 1.5585, 3.704556], [15.287668, 0.0, 3.718804], [7.693919, 1.5585, 3.718804], [5.184651, 0.0, 0.028497], [12.7784, 1.5585, 0.028497], [13.486382, 0.0, 4.720934], [5.892633, 1.5585, 4.720934], [15.161784, 0.0, 1.828531], [7.568035, 1.5585, 1.828531], [3.509248, 0.0, 2.9209], [11.102998, 1.5585, 2.9209]]}, "structure_after_relaxing_A": {"symbols": ["O", "O", "O", "O", "O", "O", "O", "O", "O", "O", "O", "O", "In", "Al", "In", "Ga", "Ga", "Ga", "Ga", "Ga"], "cell": [[15.187499, 0.0, 0.0], [0.0, 3.117, 0.0], [3.519304, 0.0, 4.754674]], "positions": [[3.225754, 0.0, 1.087893], [11.242641, 1.5585, 1.02362], [13.555464, 0.0, 0.92438], [5.877258, 1.5585, 1.143511], [8.392288, 0.0, 1.34482], [15.996942, 1.5585, 1.276606], [10.353527, 0.0, 3.391353], [2.630392, 1.5585, 3.529937], [5.106224, 0.0, 3.775657], [12.879123, 1.5585, 3.591964], [15.499099, 0.0, 3.693504], [7.53259, 1.5585, 3.710954], [5.126371, 0.0, -0.012273], [12.910381, 1.5585, -0.008161], [13.607008, 0.0, 4.77445], [5.76893, 1.5585, 4.768368], [15.176989, 0.0, 1.832641], [7.530353, 1.5585, 1.859825], [3.438645, 0.0, 2.956279], [11.218048, 1.5585, 2.881408]]}}], "superlattice": {"thicknesses_A": {"β-Al₀.₂₅In₀.₅Ga₁.₂₅O₃": 14.3, "β-In₀.₅Ga₁.₅O₃": 14.4}, "atoms_held": [1, 4, 7, 10, 13, 16, 19, 22, 25, 28, 31, 34, 37, 40, 43, 46, 49, 52, 55, 58, 61, 64, 67, 70, 73, 76, 79, 82, 85, 88, 91, 94, 97, 100, 103, 106, 109, 112, 115, 118], "structure_before_relaxing_A": {"symbols": ["O", "O", "O", "O", "O", "O", "O", "O", "O", "O", "O", "O", "O", "O", "O", "O", "O", "O", "O", "O", "O", "O", "O", "O", "O", "O", "O", "O", "O", "O", "O", "O", "O", "O", "O", "O", "In", "In", "In", "Al", "Al", "Al", "In", "In", "In", "Ga", "Ga", "Ga", "Ga", "Ga", "Ga", "Ga", "Ga", "Ga", "Ga", "Ga", "Ga", "Ga", "Ga", "Ga", "O", "O", "O", "O", "O", "O", "O", "O", "O", "O", "O", "O", "O", "O", "O", "O", "O", "O", "O", "O", "O", "O", "O", "O", "O", "O", "O", "O", "O", "O", "O", "O", "O", "O", "O", "O", "In", "In", "In", "Ga", "Ga", "Ga", "In", "In", "In", "Ga", "Ga", "Ga", "Ga", "Ga", "Ga", "Ga", "Ga", "Ga", "Ga", "Ga", "Ga", "Ga", "Ga", "Ga"], "cell": [[15.187499, 0.0, 0.0], [0.0, 3.117, 0.0], [5.88601, 0.0, 28.65222]], "positions": [[3.225754, 0.0, 1.087893], [6.745058, 0.0, 5.842567], [10.264362, 0.0, 10.597241], [11.242641, 1.5585, 1.02362], [14.761945, 1.5585, 5.778294], [3.09375, 1.5585, 10.532968], [13.555464, 0.0, 0.92438], [1.887269, 0.0, 5.679054], [5.406573, 0.0, 10.433728], [5.877258, 1.5585, 1.143511], [9.396562, 1.5585, 5.898185], [12.915866, 1.5585, 10.652859], [8.392288, 0.0, 1.34482], [11.911592, 0.0, 6.099494], [15.430896, 0.0, 10.854168], [0.809443, 1.5585, 1.276606], [4.328747, 1.5585, 6.03128], [7.848051, 1.5585, 10.785954], [10.353527, 0.0, 3.391353], [13.872831, 0.0, 8.146027], [17.392135, 0.0, 12.900701], [2.630392, 1.5585, 3.529937], [6.149696, 1.5585, 8.284611], [9.669, 1.5585, 13.039285], [5.106224, 0.0, 3.775657], [8.625528, 0.0, 8.530331], [12.144832, 0.0, 13.285005], [12.879123, 1.5585, 3.591964], [16.398427, 1.5585, 8.346638], [4.730232, 1.5585, 13.101312], [15.499099, 0.0, 3.693504], [3.830904, 0.0, 8.448178], [7.350208, 0.0, 13.202852], [7.53259, 1.5585, 3.710954], [11.051894, 1.5585, 8.465628], [14.571198, 1.5585, 13.220302], [11.012381, 0.0, 28.639947], [8.645675, 0.0, 4.742401], [12.164979, 0.0, 9.497075], [18.796391, 1.5585, 28.644059], [1.242186, 1.5585, 4.746513], [4.76149, 1.5585, 9.501187], [13.607008, 0.0, 4.77445], [17.126312, 0.0, 9.529124], [5.458117, 0.0, 14.283798], [5.76893, 1.5585, 4.768368], [9.288234, 1.5585, 9.523042], [12.807538, 1.5585, 14.277716], [15.176989, 0.0, 1.832641], [3.508794, 0.0, 6.587315], [7.028098, 0.0, 11.341989], [7.530353, 1.5585, 1.859825], [11.049657, 1.5585, 6.614499], [14.568961, 1.5585, 11.369173], [3.438645, 0.0, 2.956279], [6.957949, 0.0, 7.710953], [10.477253, 0.0, 12.465627], [11.218048, 1.5585, 2.881408], [14.737352, 1.5585, 7.636082], [3.069157, 1.5585, 12.390756], [13.797125, 0.0, 15.350007], [17.302324, 0.0, 20.146073], [5.620024, 0.0, 24.942139], [6.527949, 1.5585, 15.31364], [10.033148, 1.5585, 20.109706], [13.538347, 1.5585, 24.905772], [8.937115, 0.0, 15.24748], [12.442314, 0.0, 20.043546], [15.947513, 0.0, 24.839612], [16.41614, 1.5585, 15.439569], [4.73384, 1.5585, 20.235635], [8.239039, 1.5585, 25.031701], [3.736682, 0.0, 15.625607], [7.241881, 0.0, 20.421673], [10.74708, 0.0, 25.217739], [11.386641, 1.5585, 15.543848], [14.89184, 1.5585, 20.339914], [18.397039, 1.5585, 25.13598], [5.696841, 0.0, 17.698503], [9.20204, 0.0, 22.494569], [12.707239, 0.0, 27.290635], [13.234382, 1.5585, 17.780262], [16.739581, 1.5585, 22.576328], [20.24478, 1.5585, 27.372394], [15.683907, 0.0, 18.076631], [19.189106, 0.0, 22.872697], [7.506806, 0.0, 27.668763], [8.204882, 1.5585, 17.884542], [11.710081, 1.5585, 22.680608], [15.21528, 1.5585, 27.476674], [10.823898, 0.0, 17.974103], [14.329097, 0.0, 22.770169], [17.834296, 0.0, 27.566235], [18.093073, 1.5585, 18.01047], [6.410773, 1.5585, 22.806536], [9.915972, 1.5585, 27.602602], [15.697201, 0.0, 14.254837], [4.014901, 0.0, 19.050903], [7.5201, 0.0, 23.846969], [8.283911, 1.5585, 14.252134], [11.78911, 1.5585, 19.0482], [15.294309, 1.5585, 23.844266], [8.923821, 0.0, 19.069274], [12.42902, 0.0, 23.86534], [10.048209, 0.0, 0.009186], [16.337112, 1.5585, 19.071977], [19.842311, 1.5585, 23.868043], [2.274001, 1.5585, 0.011889], [10.578598, 0.0, 16.11083], [14.083797, 0.0, 20.906896], [17.588996, 0.0, 25.702962], [18.073763, 1.5585, 16.156663], [6.391463, 1.5585, 20.952729], [9.896662, 1.5585, 25.748795], [14.042425, 0.0, 17.21328], [17.547624, 0.0, 22.009346], [5.865324, 0.0, 26.805412], [6.547259, 1.5585, 17.167447], [10.052458, 1.5585, 21.963513], [13.557657, 1.5585, 26.759579]]}, "structure_after_relaxing_A": {"symbols": ["O", "O", "O", "O", "O", "O", "O", "O", "O", "O", "O", "O", "O", "O", "O", "O", "O", "O", "O", "O", "O", "O", "O", "O", "O", "O", "O", "O", "O", "O", "O", "O", "O", "O", "O", "O", "In", "In", "In", "Al", "Al", "Al", "In", "In", "In", "Ga", "Ga", "Ga", "Ga", "Ga", "Ga", "Ga", "Ga", "Ga", "Ga", "Ga", "Ga", "Ga", "Ga", "Ga", "O", "O", "O", "O", "O", "O", "O", "O", "O", "O", "O", "O", "O", "O", "O", "O", "O", "O", "O", "O", "O", "O", "O", "O", "O", "O", "O", "O", "O", "O", "O", "O", "O", "O", "O", "O", "In", "In", "In", "Ga", "Ga", "Ga", "In", "In", "In", "Ga", "Ga", "Ga", "Ga", "Ga", "Ga", "Ga", "Ga", "Ga", "Ga", "Ga", "Ga", "Ga", "Ga", "Ga"], "cell": [[15.187499, 0.0, 0.0], [0.0, 3.117, 0.0], [5.88601, 0.0, 28.65222]], "positions": [[3.225345, -0.0, 1.084068], [6.745058, 0.0, 5.842567], [10.270749, -0.0, 10.58508], [11.244381, 1.5585, 1.003587], [14.761945, 1.5585, 5.778294], [3.090741, 1.5585, 10.531298], [13.564013, -0.0, 0.909092], [1.887269, 0.0, 5.679054], [5.401096, -0.0, 10.428963], [5.876713, 1.5585, 1.145797], [9.396562, 1.5585, 5.898185], [12.911135, 1.5585, 10.65831], [8.398891, 0.0, 1.337802], [11.911592, 0.0, 6.099494], [15.427074, -0.0, 10.850201], [0.81241, 1.5585, 1.269132], [4.328747, 1.5585, 6.03128], [7.848758, 1.5585, 10.789023], [10.355022, -0.0, 3.384607], [13.872831, 0.0, 8.146027], [17.386804, -0.0, 12.899013], [2.629357, 1.5585, 3.528318], [6.149696, 1.5585, 8.284611], [9.723392, 1.5585, 13.01062], [5.103752, -0.0, 3.776536], [8.625528, 0.0, 8.530331], [12.176563, 0.0, 13.290009], [12.87601, 1.5585, 3.583699], [16.398427, 1.5585, 8.346638], [4.714476, 1.5585, 13.105768], [15.49799, -0.0, 3.69004], [3.830904, 0.0, 8.448178], [7.307081, -0.0, 13.196448], [7.534097, 1.5585, 3.707242], [11.051894, 1.5585, 8.465628], [14.58811, 1.5585, 13.222173], [11.012179, -0.0, 28.638649], [8.645675, 0.0, 4.742401], [12.168939, -0.0, 9.489768], [18.807259, 1.5585, 28.630401], [1.242186, 1.5585, 4.746513], [4.758133, 1.5585, 9.495627], [13.604126, -0.0, 4.767358], [17.126312, 0.0, 9.529124], [5.421461, -0.0, 14.30016], [5.768854, 1.5585, 4.764484], [9.288234, 1.5585, 9.523042], [12.829385, 1.5585, 14.286101], [15.181907, -0.0, 1.826487], [3.508794, 0.0, 6.587315], [7.020476, -0.0, 11.33293], [7.535446, 1.5585, 1.852349], [11.049657, 1.5585, 6.614499], [14.567664, 1.5585, 11.371492], [3.437871, -0.0, 2.95232], [6.957949, 0.0, 7.710953], [10.52488, 0.0, 12.444201], [11.215375, 1.5585, 2.86447], [14.737352, 1.5585, 7.636082], [3.061956, 1.5585, 12.387128], [13.798339, 0.0, 15.353982], [17.302324, 0.0, 20.146073], [5.613828, 0.0, 24.954758], [6.525698, 1.5585, 15.334014], [10.033148, 1.5585, 20.109706], [13.541343, 1.5585, 24.907486], [8.929018, 0.0, 15.262156], [12.442314, 0.0, 20.043546], [15.953277, 0.0, 24.844146], [16.417089, 1.5585, 15.437305], [4.73384, 1.5585, 20.235635], [8.243577, 1.5585, 25.026395], [3.730431, -0.0, 15.632442], [7.241881, 0.0, 20.421673], [10.750867, 0.0, 25.22141], [11.384609, 1.5585, 15.551831], [14.89184, 1.5585, 20.339914], [18.396827, 1.5585, 25.133235], [5.696161, 0.0, 17.705974], [9.20204, 0.0, 22.494569], [12.712276, 0.0, 27.292239], [13.235589, 1.5585, 17.782224], [16.739581, 1.5585, 22.576328], [20.191215, 1.5585, 27.402751], [15.686757, 0.0, 18.076049], [19.189106, 0.0, 22.872697], [7.475777, -0.0, 27.664414], [8.208437, 1.5585, 17.892254], [11.710081, 1.5585, 22.680608], [15.230614, 1.5585, 27.472304], [10.824794, 0.0, 17.977875], [14.329097, 0.0, 22.770169], [17.877, 0.0, 27.572628], [18.092184, 1.5585, 18.013937], [6.410773, 1.5585, 22.806536], [9.899755, 1.5585, 27.600528], [15.697628, 0.0, 14.256209], [4.014901, 0.0, 19.050903], [7.516239, 0.0, 23.853996], [8.273122, 1.5585, 14.265982], [11.78911, 1.5585, 19.0482], [15.297634, 1.5585, 23.849607], [8.92673, 0.0, 19.075916], [12.42902, 0.0, 23.86534], [10.084823, 0.0, -0.00785], [16.337027, 1.5585, 19.076121], [19.842311, 1.5585, 23.868043], [2.252628, 1.5585, 0.004002], [10.573824, 0.0, 16.116673], [14.083797, 0.0, 20.906896], [17.596735, 0.0, 25.71159], [18.068964, 1.5585, 16.164006], [6.391463, 1.5585, 20.952729], [9.89781, 1.5585, 25.746428], [14.043382, 0.0, 17.217494], [17.547624, 0.0, 22.009346], [5.818287, -0.0, 26.827335], [6.550086, 1.5585, 17.184619], [10.052458, 1.5585, 21.963513], [13.564521, 1.5585, 26.763249]]}}, "run_times": ["r²SCAN relaxation of a strained layer in the DFT code, 2 runs (20 atoms): 23 to 43 s each on 16 vCPUs (AMD EPYC).", "r²SCAN bands and permittivity of a strained layer in the DFT code, 2 runs (20 atoms): 50 to 95 s each on 16 vCPUs (AMD EPYC).", "r²SCAN, HSE06, dielectric-dependent hybrid and spin–orbit levels of a strained layer in the DFT code, 2 runs (20 atoms): 46 to 50 s each on 16 vCPUs (AMD EPYC).", "r²SCAN relaxation of the superlattice (120 atoms): 62 s on 16 vCPUs (AMD EPYC)."]}